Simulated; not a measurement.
{"formula": "BaHgSe2", "space_group": "Pmc2_1", "property": "self-trapping of a carrier as a small polaron", "of": {"carrier": "electron"}, "method": {"name": "r²SCAN+rVV10 supercell at one k-point, searched from several distortions in PBEsol, with the carrier's self-interaction avoided by taking its energy from an orbital of the distorted, neutral cell and its forces from a run with a twentieth of it", "program": "VASP 6.6.1, with our DFT code for the permittivities", "known_error": "In 34 cases in oxides and halides, of which only three were free holes, it agreed with measurement on whether a carrier traps itself."}, "notes": ["A starting distortion around a single atom was calculated for Hg, and for no other element.", "Only a few of the crystal's bonds and sites were distorted, so a trap elsewhere isn't ruled out.", "The values leave out spin–orbit coupling.", "The remaining notes are on the crystal's structure and ground state.", "Without spin–orbit coupling, a narrow gap in r²SCAN+rVV10 of a compound of Sb, Te, Hg or Tl can be too wide as well as too narrow."], "values": {"trapping_energy_eV": 0.0}, "structure": {"cell": {"a": 4.374, "b": 14.906, "c": 7.608}, "sites": [["Ba", "2a", 0, 0.1012, 0], ["Ba", "2a", 0, 0.3916, 0.3201], ["Hg", "2b", 0.5, 0.1433, 0.5066], ["Hg", "2b", 0.5, 0.3515, 0.8395], ["Se", "2a", 0, 0.2263, 0.621], ["Se", "2b", 0.5, 0.0164, 0.2755], ["Se", "2b", 0.5, 0.2603, 0.1116], ["Se", "2b", 0.5, 0.4701, 0.6113]], "relaxed_in": "r²SCAN+rVV10", "starting_structure": "a measured one from the Crystallography Open Database"}, "ground_state": {"method": "r²SCAN+rVV10", "program": "our DFT code", "energy_above_hull_meV_per_atom": 0, "magnetic_order": "none"}, "notes_on_the_results": {"notes": ["The supercell has 64 atoms, and its images lie 11.6 Å apart. In that cell, at one mean-value k-point, away from Γ, VASP relaxed three starting distortions with PBEsol, in which none bound the electron, and then the likeliest of them with r²SCAN+rVV10. In r²SCAN+rVV10, at that k-point, the undistorted cell's lowest empty orbital is 61% on Se and 38% on Hg, counting only what lies within spheres about the atoms, which would miss much of it if it is s-like.", "No self-trapped electron was found. From the likeliest starting structure it spread too far to count as localised in both functionals, even when the forces that it exerts on the atoms were artificially increased. So the trapping energy is given as 0. A large polaron, wider than the cell, isn't ruled out."]}, "run_times": {"this_property": ["Our DFT code, r²SCAN single point, 2 runs (16 atoms): 19 s (24 k-points) and 53 s (80 k-points) on 4 vCPUs (AMD EPYC).", "Our DFT code, r²SCAN single point with band energies (16 atoms, 24 k-points, bands at 44 k-points): 22 s on 16 vCPUs (Intel Xeon).", "Our DFT code, r²SCAN single point with band energies, 2 runs (16 atoms, 24 k-points): 22 s (bands at 7 k-points) and 26 s (bands at 8 k-points) on 4 vCPUs (AMD EPYC).", "Our DFT code, r²SCAN DFPT Γ-point phonons, permittivity and Born charges with their ground state (16 atoms, 60 k-points, 180-point k-mesh for the density and further k-points of its own for the field's response): 4.5 min on 16 vCPUs (AMD EPYC)."]}}